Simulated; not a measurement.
{"formula": "TiPt5", "space_group": "Cmmm", "property": "electric field gradients and quadrupole couplings", "method": {"name": "r²SCAN", "program": "dft", "known_error": "These runs use's own PAW data, which differ from the ground state's."}, "notes": ["The gradients are for atoms at rest. Vzz is the tensor's principal value of largest size. A coupling is the size of eQVzz/h, for the isotope's tabulated quadrupole moment Q (Stone, IAEA, INDC(NDS)-0833, 2021). A site's number counts its element's sites in the structure's order.", "Spin–orbit coupling is left out, which can move the gradients at and beside Pt. In our tests it moved some heavy elements' by next to nothing, and Bi's in Bi₂Se₃ by over half."], "caution": "Some of these results are doubtful; see the notes after them.", "values": {"sites": {"Ti": {"Vzz_1e21_V_per_m2": -1.06, "asymmetry": 0.86, "isotope": "49Ti", "quadrupole_coupling_size_MHz": 6.31, "highest_NQR_line_MHz": 1.25}, "Pt1": {"Vzz_1e21_V_per_m2": -12.8, "asymmetry": 0.34, "Vzz_axis": "along b"}, "Pt2": {"Vzz_1e21_V_per_m2": -7.0, "asymmetry": 0.21, "Vzz_axis": "along c"}, "Pt3": {"Vzz_1e21_V_per_m2": -3.81, "asymmetry": 0.31, "Vzz_axis": "along a"}}}, "structure": {"cell": {"a": 3.878, "b": 11.821, "c": 3.964}, "sites": [["Ti", "2a", 0, 0, 0], ["Pt", "2c", 0.5, 0, 0.5], ["Pt", "4i", 0, 0.3415, 0], ["Pt", "4j", 0, 0.165, 0.5]], "relaxed_in": "r²SCAN", "starting_structure": "a calculated one from the Alexandria database"}, "ground_state": {"method": "r²SCAN", "program": "dft", "energy_above_hull_meV_per_atom": 0, "magnetic_order": "none"}, "notes_on_the_results": {"notes": ["At Pt3, a coarser mesh of k-points changes the gradient by 7%.", "By Löwdin's projections in the DFT code, Pt1's d orbitals hold 8.94 electrons, and dxy + dx²−y² − (dxz + dyz)/2 − dz² is −0.01, with z along the axis of Vzz; Pt2's d orbitals hold 8.97 electrons, and dxy + dx²−y² − (dxz + dyz)/2 − dz² is +0.03, with z along the axis of Vzz; Pt3's d orbitals hold 8.96 electrons, and dxy + dx²−y² − (dxz + dyz)/2 − dz² is +0.02, with z along the axis of Vzz. These counts move charge from anions to cations, so they compare only between sites with like neighbours, and to about 0.03 electron. A positive imbalance makes Vzz more positive, but uneven p orbitals, which aren't counted, often outweigh it.", "The gradient at Pt1, Pt2 and Pt3 is what is left of large parts that cancel.", "At Ti, a coarser mesh of k-points may change the gradient by up to a quarter, or by 0.04 × 10²¹ V/m² where it is small.", "We haven't compared a gradient at Pt1, Pt2 and Pt3 with measurement, so the known error doesn't cover it.", "Where the asymmetry is near 1, Vzz's sign and axis say little."]}, "run_times": {"this_property": ["r²SCAN single point with electric field gradients (6 atoms, 4,200 k-points): 2.2 min on 4 vCPUs (Intel Xeon).", "r²SCAN single point with electric field gradients on a coarser k-mesh as a check (6 atoms, 2,112 k-points): 41 s on 4 vCPUs (Intel Xeon).", "r²SCAN single point (6 atoms, 972 k-points): 25 s on 4 vCPUs (AMD EPYC).", "Together these used 13 vCPU-minutes."]}}